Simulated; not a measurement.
{"formula": "Rb3Sm2YTe6", "space_group": "C2/m", "property": "refractive index and optical absorption", "method": {"name": "r²SCAN+rVV10 by independent particles, moved to HSE06's gap, without excitons, local fields, phonons or spin–orbit coupling", "program": "our DFT code", "known_error": "We have no test with 4f electrons held in the core, and in our tests on 54 other crystals with direct gaps over 1.2 eV, it missed the refractive index measured below the gap by 3% on average."}, "notes": ["If p, d or f levels of Te form a band edge, spin–orbit coupling mixes them, which can brighten a weak or forbidden transition, though not one that parity forbids. The 4f electrons of Sm are held in the core, so every transition from or to them is missing, and the real crystal can absorb light below these onsets.", "Spin–orbit coupling, which is left out, may lower the onsets.", "The onsets share the error of HSE06's gap. In our tests on six semiconductors with 4f electrons in the core, HSE06's gap was narrower than the measured one, mostly an edge of absorption, by 0.35 eV on average and by up to 0.6.", "Coordinates of k are in the reciprocal axes of the conventional cell.", "The remaining notes are on the crystal's structure and ground state.", "Sm is calculated as trivalent, with its 4f electrons held in the core, so their moment and levels are left out. Its PAW file is pslibrary's, regenerated with an added f projector that was set by agreement with VASP.", "Sm's empty 4f level may really lie below the conduction band, and narrow the gap.", "The ground state leaves out spin–orbit coupling, which may narrow its gap.", "The gap in r²SCAN+rVV10 is typically 20 to 30% too narrow, by our tests."], "structure": {"cell": {"a": 7.852, "b": 13.6, "c": 8.838, "beta": 107.23}, "sites": [["Rb", "2a", 0, 0, 0], ["Rb", "4g", 0, 0.3319, 0], ["Sm", "4h", 0, 0.1665, 0.5], ["Y", "2d", 0, 0.5, 0.5], ["Te", "4i", 0.2391, 0, 0.7049], ["Te", "8j", 0.2327, 0.3353, 0.7042]], "relaxed_in": "r²SCAN+rVV10", "starting_structure": "a calculated one from the Alexandria database"}, "values": {"refractive_index_at_long_wavelengths": 2.47, "electronic_permittivity": 6.1, "refractive_index_at_589_nm": 2.77, "refractive_index_at_589_nm_by_polarisation": {"perpendicular to the ab plane": 2.58, "along b": 2.86, "along a": 2.86}, "birefringence_at_long_wavelengths": 0.157, "birefringence_at_589_nm": 0.287, "abbe_number": null, "onset_of_direct_absorption_at_1_per_μm_eV": 2.79, "onset_above_band_gap_eV": 0.86, "onset_of_direct_absorption_at_10_per_μm_eV": 2.88, "direct_absorption_at_589_nm_per_μm": 0, "efficiency_of_an_ideal_solar_cell_0.5_μm_thick_by_direct_absorption_percent": 4.8}, "ground_state": {"method": "r²SCAN+rVV10", "program": "our DFT code", "energy_above_hull_meV_per_atom": 1, "magnetic_order_without_4f_moments": "none"}, "notes_on_the_results": {"notes": ["Every transition is moved up by 0.42 eV, which makes the least direct gap 2.55 eV, as in HSE06. The band gap in HSE06 is 1.93 eV, and without phonons nothing is absorbed between the two.", "The transition across r²SCAN+rVV10's least direct gap, at a point near k = (0, 0.89, 0), is forbidden or nearly so: its Kane energy 2|p|²/m is under 0.01 eV. The first transition at that point whose mean Kane energy is 1 eV or more lies 0.35 eV higher.", "The polarisations' onsets lie close together: their spread, from where one reaches 1 per μm to where all do, is 0.06 eV.", "Up to 10 eV, the mean ε₂, smoothed by 0.1 eV, has peaks of 11 at 3.2 eV and 8.8 at 5.3 eV.", "The mean index rises by 0.3873 from 656 to 486 nm, for an Abbe number of 4.6, which doesn't count, since the crystal absorbs at or near those wavelengths.", "Sunlight (AM1.5G) offers 16.1 mA/cm² above the band gap of 1.93 eV, of which a film 500 nm thick on a mirror, with no reflection at its front, absorbs 3.3 by direct transitions. With only the radiative loss of a perfect absorber with that gap, a film's efficiency would be 4.8%. With so indirect a gap a real film also absorbs with a phonon's help, as silicon does, and could be far more efficient."]}, "run_times": {"this_property": ["Our DFT code, HSE06 single point with band energies (12 atoms, 3×3×3 k-mesh, bands at 9 k-points): 6.4 min on 16 vCPUs (Intel Xeon).", "Our DFT code, r²SCAN+rVV10 single point with independent-particle optics (12 atoms, 36 k-points, 169 bands, k·p interpolation between the k-points): 3.2 min on 4 vCPUs (Intel Xeon).", "Our DFT code, r²SCAN+rVV10 single point with independent-particle optics (12 atoms, 36 k-points, 1 k-point for the optics, 41 empty bands): 88 s on 4 vCPUs (Intel Xeon).", "Together these used 2.0 vCPU-hours."]}}